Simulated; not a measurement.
{"step": "Ru(C2H5)Cp(CO)2* → Ru(CH3CH)Cp(CO)2* + H*", "covered_by": "H*, 12 in the cell, or 7.5 a nm²", "abbreviations": {"Cp": "cyclopentadienyl, C5H5"}, "face": "Ru(0001)", "about": "Part of a network of reactions for the thermal atomic layer deposition of Ru on itself. The slab was cut from the crystal at rev-vdW-DF2's lattice (a = 2.711, c = 4.276 Å), and is 6.4 Å thick, with its lowest 50% of atoms held. In rev-vdW-DF2's tests of this slab with Cl, CO and an adatom, a finer k-mesh than the energies' moved an energy of adsorption by up to 0.01 eV (0.5%), a wider cell (where the site was the same) by 0.01 eV (0.6%), and more held layers by 0.07 eV (3.3%), where the percentages are of those energies' mean size.", "method": "Plane-wave PAW DFT in our DFT code. rev-vdW-DF2 made the structures and vibrations, from starts that learned potentials proposed, and r²SCAN+rVV10, optB88-vdW and RPBE are single points on those structures. optB88-vdW is close kin to rev-vdW-DF2, so their agreement shows little. RPBE has no dispersion, so it binds large fragments too weakly, to the slab and to each other. A star marks what is adsorbed. Energies are electronic, with no zero-point energy unless they say so. PET-MAD ran with D3 dispersion. The slab is Ru100, with its lowest 50 atoms held, in a cell of 1.59 nm² by 25 Å, with a dipole correction. Its k-mesh is 2×2 shifted for structures and 3×3 shifted for energies, which are extrapolated from a Gaussian smearing of 0.2 eV. Each energy had a search for lower electronic states. rev-vdW-DF2's also tested for a magnet, and the other methods have spin only where it found one. In a bond or a structure the slab's atoms are marked (s) and the layer's (l), and z is from the slab's highest atom under the layer alone. Atoms count as bonded within 1.22 times the sum of their covalent radii plus 0.1 Å, and hollows of different stacking aren't told apart. Wavenumbers are with the slab held still, so by the reduced mass the stretch of a bond to one of its atoms is too low, by up to about half where that atom is much the lighter. The layer is held still too, so the stretch of a heavy atom's bond to one of its light atoms can be several times too low. The layer's copies are spectators, and whatever the equation names is added to them. Every structure has that same count, which stay whole on the slab but are arranged anew, and its energy is taken against the layer alone, as its own search arranged it, which needn't be the lowest way. What is added can squeeze the spectators into the rest of a small cell, which can cost more than on a wide face at this coverage. Only a metal atom that is added, bare or in a complex, may bond to spectators, and not if one of its ligands is their like. Any other bond to one counts as another species, and so as another step. Whether such a layer would form, or last at a process's temperature, isn't tested here. Each reactant and product is at its lowest found, in a cell of its own with the whole layer. But Ru(C2H5)Cp(CO)2* was sought by landing the free molecule, so a lower form may lie behind a barrier. A path may pass through such a form, and the values still count from the given one.", "the_layer_alone_in_rev-vdW-DF2": {"copies_by_their_bonds": {"H to 3 Ru": 12}}, "search": "The learned potential PET-MAD began 18 scans and 40 guesses with the bonds half made, tried tops in 80 further arrangements of the spectators, and refined the lowest. DFT tried 3 of its lowest paths, and a lower one may exist. Moves between sites, of the spectators too, are taken to be faster than the step.", "known_errors": ["Against 15 barriers of small molecules on Ru, Rh, Ir and NiAl, derived from measurements (three are those of functionals that match molecular beams, one of them RPBE), the mean absolute error was 0.41 eV (46% of the mean size) in rev-vdW-DF2, 0.50 (55%) in r²SCAN+rVV10, 0.35 (39%) in optB88-vdW and 0.16 (18%) in RPBE. On average rev-vdW-DF2 put the 7 from the gas 0.56 eV (77%) too low, the 5 splittings on the surface 0.29 eV (31%) too low and the 3 recombinations 0.28 eV (22%) too high. In rev-vdW-DF2, 29 differences between them of over 0.2 eV (0.87 on average) were 58% off, and 86% had the right sign. So rev-vdW-DF2 missed our pass mark (0.2 eV and 25%, with differences under 50% off and 85% right in sign). RPBE met it. Trends between faces are barely tested. No measured case had a halogen, a precursor or a large ligand, or was on Mo or a silicide.", "In all 26 whole reactions that were checked against tabulated enthalpies (of metal halides, carbonyls and RuO₄), all four methods put the way from the gaseous precursor to the film too far uphill, by a mean 1.6 to 1.9 eV a molecule (47% to 57% of the mean size). Their spread doesn't show this error, and how it's shared among the steps is unknown.", "That check is of clean faces. Among spectators only two values were checked, water's binding among O on Ru and CO's barrier to burning among O on Rh (with 0.44 of a layer, against the measured 0.5), and the mean absolute error was 0.18 eV (20% of the mean size) in rev-vdW-DF2, 0.33 (37%) in r²SCAN+rVV10, 0.18 (21%) in optB88-vdW and 0.27 (30%) in RPBE. These are too few for a pass.", "A lower arrangement may exist. A fragment that is no step's reactant has seldom had such a start.", "Of 161 random states and tops on covered faces, a search twice as long from another seed found one lower by over 0.1 eV for 29 (18%), by 1.12 eV at most, and only a higher one for 25. It found one for 1 of the 2 that had none.", "In 14 random cases with no spin in the narrower cells, VASP's r²SCAN+rVV10 gave the saddles' heights over their two ends within 0.008 eV of this program's on average (1.0% of their mean size), and 0.04 eV at worst."], "outcome": "The top is a saddle that was converged on DFT's forces, with a negative curvature along its mode. DFT relaxations from its two sides gave the structures before and after it. Those could stop at 0.05 eV/Å, so either may be a shelf and no true minimum.", "top_above_the_reactants_eV": {"covered": {"rev-vdW-DF2": 0.27, "r²SCAN+rVV10": 0.24, "optB88-vdW": 0.33, "RPBE": 0.42, "range": "0.18 eV, 57% of their mean size (0.09 eV without RPBE)"}, "clean": {"rev-vdW-DF2": 0.29, "r²SCAN+rVV10": 0.25, "optB88-vdW": 0.35, "RPBE": 0.46}}, "top_above_the_free_molecule_eV": {"covered": {"rev-vdW-DF2": -2.33, "r²SCAN+rVV10": -2.84, "optB88-vdW": -2.11, "RPBE": 0.38, "range": "3.22 eV, 168% of their mean size (0.73 eV without RPBE)", "signs": "differ, but only by RPBE's"}, "clean": {"rev-vdW-DF2": -2.53, "r²SCAN+rVV10": -3.06, "optB88-vdW": -2.29, "RPBE": 0.12}}, "rise_of_the_top_from_the_clean_face_eV": {"rev-vdW-DF2": 0.2, "r²SCAN+rVV10": 0.22, "optB88-vdW": 0.18, "RPBE": 0.26, "range": "0.08 eV, 37% of their mean size (0.04 eV without RPBE)", "signs": "agree"}, "entrance": "PET-MAD pressed the molecule through the layer onto the slab and lifted it off in several ways, and DFT relaxed only the highest point of the lowest one or two, with the height of its centre held and springs that keep its bonds from stretching far, which can raise it. A point whose layer then moved by over 0.8 Å is passed over, so the easiest way in may be lower. It lay 2.0 Å from the slab, and at -0.54 eV against the free molecule in rev-vdW-DF2. So no clear barrier over the gas was seen, but the potential may hide one further in. In rev-vdW-DF2 it takes 1.1 eV/Å to hold it there, so it's on a steep slope, and the top lies elsewhere. The layer moved by up to 0.4 Å in that relaxation, so a point further in may lie higher.", "rates": {"about": "By transition-state theory, at kT/h over the highest in free energy of the top and the two sides, with no tunnelling, diffusion or count of equivalent paths. Where two fragments meet, a constant is per site, and is to be multiplied by both coverages. The adsorbate's atoms vibrate harmonically on a rigid slab, with imaginary modes and those under 50 cm⁻¹ raised to that, which understates the entropy of what is loosely bound. They leave out the layer's own vibrations and the entropy of its arrangements. The products apart have no energy here, so no rise to them is counted.", "°C": [200, 300, 400], "forward": {"rev-vdW-DF2_zero_point_change_to_the_top_eV": -0.18, "rev-vdW-DF2_prefactor_over_the_top_at_300_°C_per_s": "7.3e+12", "log10_rate_constant_per_s": {"rev-vdW-DF2": [11.8, 12.0, 12.2], "r²SCAN+rVV10": [12.2, 12.3, 12.5], "optB88-vdW": [11.2, 11.5, 11.8], "RPBE": [10.2, 10.7, 11.1], "range": [2.0, 1.6, 1.4], "range_without_RPBE": [1.0, 0.8, 0.7]}}, "from_the_gas": {"about": "Of an ideal gas that is trapped at every collision, and then either leaves or takes this step, on 15 sites a nm². It assumes a free way to where the path begins, which may be a ready hole in the layer, so the real chance may be orders of magnitude lower.", "collisions_per_site_and_s_at_10_Pa": [5100.0, 4600.0, 4300.0], "log10_chance_per_collision_if_the_way_in_is_free": {"rev-vdW-DF2": [0.0, 0.0, 0.0], "r²SCAN+rVV10": [0.0, 0.0, 0.0], "optB88-vdW": [0.0, 0.0, 0.0], "RPBE": [-9.3, -8.7, -8.3], "range": [9.3, 8.7, 8.3], "range_without_RPBE": [0.0, 0.0, 0.0]}}}, "in_rev-vdW-DF2": {"apart": {"Ru(C2H5)Cp(CO)2*": "Ru to 3 Ru; C to 3 Ru (×2); O to 1 Ru (×2)", "H*": "H to 3 Ru"}, "along_the_path": {"before": {"eV_against_the_top_on_the_structures_mesh": -0.16, "parting_C2–H4_Å": 1.1, "bonded": "Ru to 3 Ru; C to 1 Ru; O to 1 Ru (×2); C to 3 Ru"}, "top": {"eV_against_the_top_on_the_structures_mesh": 0.0, "parting_C2–H4_Å": 1.48, "bonded": "Ru to 3 Ru; C to 1 Ru (×2); H to 1 Ru; C to 3 Ru; O to 1 Ru"}, "after": {"eV_against_the_top_on_the_structures_mesh": -0.36, "parting_C2–H4_Å": 2.31, "bonded": "Ru to 3 Ru; C to 1 Ru (×2); H to 3 Ru; C to 3 Ru; O to 1 Ru"}}, "at_the_top": {"bonds_to_the_slab_Å": {"Ru1–Ru(s)": [2.68, 2.79, 2.84], "C2–Ru(s)": [2.21], "H4–Ru(s)": [1.74], "C19–Ru(s)": [1.94], "C21–Ru(s)": [2.05, 2.14, 2.15], "O22–Ru(s)": [2.19]}, "own_bonds_Å": {"Ru1–C2": 2.17, "C2–C5": 1.51, "Ru1–C9": 2.29, "Ru1–C11": 2.27, "C9–C11": 1.42, "Ru1–C13": 2.22, "C11–C13": 1.43, "Ru1–C15": 2.23, "C13–C15": 1.44, "Ru1–C17": 2.28, "C9–C17": 1.43, "C15–C17": 1.42, "Ru1–C19": 2.1, "C19–O20": 1.22, "Ru1–C21": 2.15, "C21–O22": 1.27}, "bader_charge_e": -0.82, "bader_charges_e": {"Ru1": 0.66, "C2": -0.26, "C5": 0.03, "C9": -0.08, "C11": -0.07, "C13": -0.1, "C15": -0.09, "C17": -0.09, "C19": 0.61, "O20": -1.12, "C21": 0.31, "O22": -1.06}, "work_function_eV": {"the_layer_alone": 5.31, "with_it": 4.3}, "wavenumbers_cm-1": "705i 50 52 70 76 114 133 136 160 186 200 213 259 287 292 310 324 328 342 347 375 401 414 487 506 516 545 567 573 802 812 815 827 847 900 912 945 980 989 1002 1029 1044 1049 1070 1107 1246 1246 1335 1341 1345 1353 1392 1403 1410 1415 1535 1583 2871 2942 2965 2975 3131 3138 3144 3152 3158", "to_the_nearest_spectators_Å": ["H7–H(l) 2.60", "H18–H(l) 2.87", "H18–H(l) 2.91"], "structure_Å": "Ru1 0.00 0.00 2.36; C2 -1.67 1.39 2.46; H3 -2.43 0.85 3.04; H4 -2.69 1.71 1.45; C5 -1.39 2.76 3.04; H6 -0.71 3.37 2.43; H7 -2.33 3.33 3.16; H8 -0.92 2.65 4.03; C9 -0.24 -1.62 3.96; H10 -1.02 -2.37 3.89; C11 -0.37 -0.34 4.57; H12 -1.26 0.04 5.08; C13 0.85 0.37 4.38; H14 1.08 1.38 4.71; C15 1.75 -0.50 3.66; H16 2.77 -0.25 3.35; C17 1.07 -1.72 3.40; H18 1.48 -2.58 2.88; C19 1.21 1.61 1.76; O20 1.81 2.50 2.33; C21 -1.67 -0.99 1.43; O22 -2.61 -1.51 2.10; Ru(s) -1.69 0.84 0.31; Ru(s) -0.30 -1.58 0.02; Ru(s) 1.03 0.79 0.01; Ru(s) -3.12 -1.60 -0.03; H(l) -3.04 4.68 1.05; H(l) 3.69 -2.33 1.06; H(l) 2.34 -4.68 1.04"}}, "run_times": ["a search for a fragment's layers with the learned potential PET-MAD (138 atoms): 2,236 s on 16 vCPUs (AMD EPYC).", "anneals by molecular dynamics, and relaxations with a learned potential, and not DFT (112 atoms): 96 s on one shared H100.", "relaxations with a learned potential, and not DFT (112 atoms): 1 s on one shared H100.", "rev-vdW-DF2 relaxation of a slab in our DFT code, 4 runs (112 atoms): 59 to 76 s each on 16 vCPUs (AMD EPYC).", "rev-vdW-DF2 single point on a slab in our DFT code, with a search for lower electronic states, 4 runs (112 to 134 atoms): 41 to 3,517 s each on 16 vCPUs (AMD EPYC, Intel Xeon).", "a search for a fragment's poses with the learned potential PET-MAD (122 atoms): 853 s on 16 vCPUs (AMD EPYC).", "a search for a step's saddles with the learned potential PET-MAD, 2 runs (122 to 134 atoms): 902 to 1,930 s each on 16 vCPUs (AMD EPYC, Intel Xeon).", "a search for a fragment's poses among spectators with the learned potential PET-MAD (134 atoms): 1,351 s on 16 vCPUs (AMD EPYC).", "rev-vdW-DF2 search for a saddle and its ends in our DFT code, with the learned potential PET-MAD choosing the steps (134 atoms): 4,853 s on 16 vCPUs (Intel Xeon).", "r²SCAN+rVV10 single point on a slab in our DFT code, with a search for lower electronic states, 2 runs (112 to 134 atoms): 263 to 466 s each on 16 vCPUs (AMD EPYC).", "optB88-vdW single point on a slab in our DFT code, with a search for lower electronic states, 2 runs (112 to 134 atoms): 121 to 169 s each on 16 vCPUs (AMD EPYC, Intel Xeon).", "RPBE single point on a slab in our DFT code, with a search for lower electronic states, 2 runs (112 to 134 atoms): 62 to 295 s each on 16 vCPUs (AMD EPYC, Intel Xeon).", "rev-vdW-DF2 force constants of an adsorbate by finite differences in our DFT code, 4 runs (134 atoms): 1,016 to 2,301 s each on 16 vCPUs (AMD EPYC, Intel Xeon)."]}